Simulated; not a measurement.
{"formula": "Fe2TiO4", "space_group": "Imma", "property": "the elastic constants, and the bulk, shear and Young's moduli", "method": {"name": "small strains, starting from the crystal as relaxed in PBE+U (U = 3.5 eV on Fe)", "program": "our DFT code", "run_in": "PBE+U", "as_run": ["Our DFT code strained the relaxed crystal, in PBE+U."], "in_general": "The cell is strained slightly along each independent direction, its atoms are relaxed, and the elastic constants are read from the stresses, in the ground state's own method and magnetic order. The moduli are Hill's means for a dense polycrystal at 0 K. They say how a perfect crystal gives at first, and nothing of when it yields or breaks. Our DFT code, VASP or ABINIT gives the forces and stresses, and our own scripts fit the constants to them. Outside our DFT code they also relax the atoms, and they correct VASP's stress for its cutoff.", "caveats": ["The real crystal is a cubic inverse spinel, with Ti and Fe mixed on the octahedral sites. This is an ordered model of it, in Imma, whose a and b axes lie at 45° to the cube's."]}, "notes": ["Our DFT code strained the relaxed crystal, in PBE+U."], "caution": "Some of these results are doubtful; see the notes after them.", "values": {"bulk_modulus_in_GPa": null, "shear_modulus_in_GPa": null, "Young's_modulus_in_GPa": null}, "structure": {"cell": {"a": 5.94, "b": 6.013, "c": 9}, "sites": [["Fe", "4c", 0.25, 0.25, 0.25], ["Fe", "4e", 0, 0.25, 0.6378], ["Ti", "4a", 0, 0, 0], ["O", "8h", 0, 0.0053, 0.2176], ["O", "8i", 0.2245, 0.25, 0.0015]], "relaxed_in": "PBE+U (U = 3.5 eV on Fe)", "starting_structure": "a guess, made by putting its elements into the structure of NiFe2O4 from the Materials Project"}, "notes_on_the_results": {"notes": ["Stiffness: no reliable result. A strained cell lies 1.5 meV per atom lower than it would if its stress were linear in the strain, so the stresses give no reliable elastic constants. That can happen where a strain lets an open shell's orbitals or spins settle into another state, or where the crystal is near an instability.", "A linear fit to the stresses all the same gives, in GPa, C₁₁ = 177, C₁₂ = 82.7, C₁₃ = 125, C₂₂ = 284, C₂₃ = 110, C₃₃ = 211, C₄₄ = 67.2, C₅₅ = 60.0, C₆₆ = −15.6 (atoms relaxed under strains of about 1%, x along a and y in the plane of a and b). By those the crystal would be mechanically unstable. These numbers may be far off, and don't count as results."]}, "run_times": {"this_calculation": ["Our DFT code, PBE+U relaxation in a fixed cell for the elastic constants, 7 runs (14 atoms, 300 k-points, spin-polarised): from 42 s (1 step) to 18 min (14 steps) on 16 vCPUs (Intel Xeon), summing to 53 min.", "Our DFT code, PBE+U single point for the elastic constants (14 atoms, 300 k-points, spin-polarised): 29 s on 4 vCPUs (Intel Xeon).", "Together these used 14 vCPU-hours."]}}